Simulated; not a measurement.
{"formula": "AgSiBO4", "space_group": "I-4", "property": "Bader charges", "method": {"name": "r²SCAN, with Bader's analysis of the density", "program": "our DFT code", "known_error": "In our tests on over 100 crystals, our DFT code's and VASP's mean charges of an element differed by 0.01 e in the median, and by about 0.3 e at most, in perchlorates, where our DFT code's match a calculation with all the electrons."}, "notes": ["A Bader charge is not an oxidation state: in a salt it's usually smaller, and in an alloy it also counts how the atoms share the space.", "Our own script averages the atoms' charges, and gives any maximum of the density on a bond between two like atoms of a non-metal or metalloid to those atoms.", "The remaining notes are on the crystal's structure and ground state.", "r²SCAN puts Cu's and Ag's filled d levels too high, so such a compound's gap is typically 0.8 to 1.5 eV too narrow, and can close."], "values": {"mean_charges_e": {"Ag": 0.71, "Si": 3.34, "B": 2.46, "O": -1.63}, "mean_basin_volumes_Å3": {"Ag": 18.4, "Si": 2.8, "B": 1.1, "O": 13.9}}, "structure": {"cell": {"a": 4.757, "c": 6.935}, "sites": [["Ag", "2a", 0, 0, 0], ["Si", "2b", 0, 0, 0.5], ["B", "2c", 0, 0.5, 0.25], ["O", "8g", 0.1022, 0.2649, 0.3692]], "relaxed_in": "r²SCAN", "starting_structure": "a calculated one from the Alexandria database"}, "ground_state": {"method": "r²SCAN", "program": "our DFT code", "energy_above_hull_meV_per_atom": 40, "magnetic_order": "none"}, "run_times": {"this_property": ["Our DFT code, r²SCAN single point with Bader charges (7 atoms, 8×8×8 k-mesh): 15 s on 4 vCPUs (AMD EPYC)."]}}